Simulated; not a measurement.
{"formula": "Cs2ReBr4Cl2", "space_group": "C2/m", "property": "effective masses", "method": {"name": "r²SCAN+rVV10 without spin–orbit coupling or phonons, as the bare bands' conductivity masses, averaged over each edge's carriers at 300 K", "program": "The DFT code and BoltzTraP2 26.3.1"}, "notes": ["A carrier's mass is the harmonic mean over directions.", "The distance to the next band is the least at one k-point, among the states within 0.1 eV of the edge.", "The masses are averaged over magnetic domains.", "Spin–orbit coupling on its heavy atoms can change the masses markedly.", "The moments are held in their order, which a real crystal may have lost at 300 K. Another order, even of nearly the same energy, can halve or double a heavy mass.", "Values are capped at 50 mₑ. A heavier mass is only rough, and the interpolation's noise can make it far too light.", "The remaining notes are on the crystal's structure and ground state.", "Without a U, the gap in r²SCAN+rVV10 of a compound with moments on an open d shell can be several times too narrow.", "With spin–orbit coupling a gap in r²SCAN+rVV10 is usually too narrow, so it needn't be nearer the real one than the gap without.", "The magnetic orders were compared without spin–orbit coupling, which is strong on Re, and can change which is lowest.", "r²SCAN+rVV10 can choose the wrong magnetic order, or give one to a crystal that really has none."], "caution": "Some of these results are doubtful; see the notes after them.", "values": {"electron_mass_mₑ": 14, "electron_masses_by_direction_mₑ": {"along a": 7.3, "along b": 15, "along c": "over 50"}, "electron_density_of_states_mass_mₑ": 12, "effective_density_of_conduction_states_at_300_K_per_cm3": 9.9e+20, "distance_to_the_next_conduction_band_of_its_spin_eV": 0.0, "hole_mass_mₑ": 4.7, "hole_masses_by_direction_mₑ": {"along a": 2.6, "along b": 7.4, "along c": 8.2}, "hole_density_of_states_mass_mₑ": 6.5, "effective_density_of_valence_states_at_300_K_per_cm3": 4.2e+20, "distance_to_the_next_valence_band_of_its_spin_eV": 0.03}, "structure": {"cell": {"a": 12.711, "b": 7.358, "c": 6.142, "beta": 90.34}, "sites": [["Cs", "4i", 0.3311, 0, 0.7431], ["Re", "2a", 0, 0, 0], ["Br", "8j", 0.0815, 0.2437, 0.7669], ["Cl", "4i", 0.1538, 0, 0.2195]], "relaxed_in": "r²SCAN+rVV10", "starting_structure": "a calculated one, made by putting other elements into a structure from the Materials Project or the Crystallography Open Database and relaxing it with the learned potential PET-OMat"}, "ground_state": {"method": "r²SCAN+rVV10", "program": "dft", "energy_above_hull_meV_per_atom": 35, "magnetic_order": "antiferromagnetic"}, "notes_on_the_results": {"notes": ["Electrons: 7.27 mₑ along a, 14.9 along b and 96 along c, with a harmonic mean of 14.0. Their density-of-states mass, with all bands and valleys, is 11.6 mₑ. At the edge's own wavevector, the next band of its spin lies 0.07 eV higher. Among the states within 0.1 eV of the edge, that vertical distance falls to zero.", "The magnetic cell is twice as large as the crystal's primitive cell. That folds the bands, so the next band can be the same one, brought from another wavevector."], "on_the_method": {"known_error": "We have no test on magnets or on bands as narrow as its electrons' and holes', whose masses depend strongly on the functional, and whose real carriers often hop as small polarons."}}, "run_times": {"this_property": ["r²SCAN+rVV10 single point with band energies, 5 runs (18 atoms, 72 k-points, spin-polarised): from 21 s (bands at 62 k-points) to 2.8 min (bands at 320 k-points) on 16 vCPUs, summing to 8.5 min.", "BoltzTraP2, band interpolation and Boltzmann transport (18 atoms, 12 bands, 336 irreducible k-points): 11 s on 4 vCPUs (AMD EPYC).", "Together these used 2.3 vCPU-hours."]}}